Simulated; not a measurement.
{"formula": "TbInO3", "space_group": "P6_3cm", "property": "refractive index and optical absorption", "method": {"name": "r²SCAN by independent particles, moved to HSE06's gap, without excitons, local fields, phonons or spin–orbit coupling", "program": "our DFT code"}, "notes": ["The 4f electrons of Tb are held in the core, so every transition from or to them is missing, and the real crystal can absorb light below these onsets.", "Spin–orbit coupling, which is left out, may lower the onsets.", "The onsets share the error of HSE06's gap. In our tests on six semiconductors with 4f electrons in the core, HSE06's gap was narrower than the measured one, mostly an edge of absorption, by 0.35 eV on average and by up to 0.6.", "The remaining notes are on the crystal's structure and ground state.", "Tb is calculated as trivalent, with its 4f electrons held in the core, so their moment and levels are left out. Its PAW file is pslibrary's, regenerated with an added f projector that was set by agreement with VASP.", "Tb's filled 4f level can really lie above the anions' bands, and narrow the gap greatly.", "The gap in r²SCAN is usually too narrow, unless a real 4f level lies inside it."], "caution": "The crystal's structure or ground state is in some doubt; see the notes after the results.", "structure": {"cell": {"a": 6.312, "c": 12.279}, "sites": [["Tb", "2a", 0, 0, 0], ["Tb", "4b", "1/3", "2/3", 0.0374], ["In", "6c", 0.3335, 0, 0.2712], ["O", "2a", 0, 0, 0.3027], ["O", "4b", "1/3", "2/3", 0.2429], ["O", "6c", 0.3053, 0, 0.1004], ["O", "6c", 0.3626, 0, 0.4402]], "relaxed_in": "r²SCAN", "starting_structure": "a measured one from the Crystallography Open Database"}, "values": {"refractive_index_at_long_wavelengths": 1.96, "electronic_permittivity": 3.82, "refractive_index_at_589_nm": 2.0, "refractive_index_at_589_nm_by_polarisation": {"across c": 1.99, "along c": 2.01}, "birefringence_at_long_wavelengths": 0.014, "birefringence_at_589_nm": 0.017, "abbe_number": 28, "onset_of_direct_absorption_at_1_per_μm_eV": 3.84, "onset_above_band_gap_eV": 0.31, "onset_of_direct_absorption_at_10_per_μm_eV": 4.49, "direct_absorption_at_589_nm_per_μm": 0, "efficiency_of_an_ideal_solar_cell_0.5_μm_thick_by_direct_absorption_percent": 0.2}, "ground_state": {"method": "r²SCAN", "program": "our DFT code", "energy_above_hull_meV_per_atom": 0, "magnetic_order_without_4f_moments": "none"}, "notes_on_the_results": {"notes": ["Every transition is moved up by 1.00 eV, which makes the least direct gap 3.77 eV, as in HSE06. The band gap in HSE06 is 3.52 eV, and without phonons nothing is absorbed between the two.", "The transition across r²SCAN's least direct gap, at Γ, is forbidden or nearly so: its Kane energy 2|p|²/m is under 0.01 eV. The first transition at that point whose mean Kane energy is 1 eV or more lies 0.05 eV higher.", "Some polarisation reaches 1 per μm at 3.82 eV, and at 4.09 eV all of them do, a spread of 0.27 eV. By axis, it is first reached at 3.82 eV across c and 4.09 eV along c.", "Up to 11 eV, the mean ε₂, smoothed, has peaks of 2.2 at 5.4 eV, 3.9 at 8.0 eV and 4.3 at 9.7 eV.", "The remaining notes are on the crystal's structure and ground state.", "Learned potentials relaxed some other structures of this formula and put them higher, and DFT didn't calculate them, so one may still be lower."], "on_the_method": {"known_error": "We have no test with 4f electrons held in the core, and in our tests on 54 other crystals with direct gaps over 1.2 eV, it missed the refractive index measured below the gap by 3% on average."}}, "run_times": {"this_property": ["Our DFT code, HSE06 single point with band energies (30 atoms, 32 k-points, bands at 3 k-points): 6.3 min on 16 vCPUs (Intel Xeon).", "Our DFT code, r²SCAN single point with independent-particle optics, 2 runs (30 atoms, 75 k-points): 32 s (1 k-point for the optics, 78 empty bands) and 10 min (121 empty bands) on 4 vCPUs (AMD EPYC).", "Together these used 2.4 vCPU-hours."]}}